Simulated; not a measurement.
{"formula": "SrAgVTe3", "space_group": "P2_1/m", "property": "Bader charges", "method": {"name": "r²SCAN+rVV10, with Bader's analysis of the density", "program": "our DFT code", "known_error": "In our tests on over 100 crystals, our DFT code's and VASP's mean charges of an element differed by 0.01 e in the median, and by about 0.3 e at most, in perchlorates, where our DFT code's match a calculation with all the electrons."}, "notes": ["Sites are numbered by element in the order of the structure's list, and are given only where an element's atoms differ by 0.05 e or more.", "A Bader charge is not an oxidation state: in a salt it's usually smaller, and in an alloy it also counts how the atoms share the space.", "Our own script averages the atoms' charges, and gives any maximum of the density on a bond between two like atoms of a non-metal or metalloid to those atoms.", "Electrons between the atoms, as in an electride, count as an atom's unless the density has a maximum there.", "The values leave out spin–orbit coupling.", "The remaining notes are on the crystal's structure and ground state.", "r²SCAN+rVV10 can give a metal moments that are too large, or that the real one lacks, and can choose the wrong order."], "structure": {"cell": {"a": 8.164, "b": 4.245, "c": 9.841, "beta": 105.72}, "sites": [["Ag", "2e", 0.081, 0.25, 0.0904], ["Sr", "2e", 0.2172, 0.25, 0.7617], ["V", "2e", 0.6804, 0.25, 0.6654], ["Te", "2e", 0.1034, 0.25, 0.3732], ["Te", "2e", 0.5557, 0.25, 0.3675], ["Te", "2e", 0.7132, 0.25, 0.9573]], "relaxed_in": "r²SCAN+rVV10", "starting_structure": "a calculated one from the Open Quantum Materials Database"}, "values": {"mean_charges_e": {"Ag": 0.03, "Sr": 1.47, "V": 1.17, "Te": -0.89}, "charges_of_unlike_sites_e": {"Te1": -0.93, "Te2": -0.99, "Te3": -0.74}, "mean_basin_volumes_Å3": {"Ag": 20.0, "Sr": 20.0, "V": 12.8, "Te": 37.1}}, "ground_state": {"method": "r²SCAN+rVV10", "program": "our DFT code", "energy_above_hull_meV_per_atom": 82, "magnetic_order": "ferromagnetic"}, "run_times": {"this_property": ["Our DFT code, r²SCAN+rVV10 single point with Bader charges (12 atoms, 280 k-points, spin-polarised): 84 s on 16 vCPUs (AMD EPYC)."]}}